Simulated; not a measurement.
{"formula": "LiTaO3", "space_group": "P-1", "property": "Seebeck coefficient against doping and temperature", "of": {"carriers": "electrons"}, "method": {"name": "Boltzmann equation at a constant relaxation time, on r²SCAN's bands with spin–orbit coupling", "program": "The DFT code and BoltzTraP2 26.3.1", "known_error": "In our only tests with gaps over 1 eV in r²SCAN, on three oxides and TiCoSb, whose gaps reach 2.2 eV, it fell short of all 14 measured coefficients, typically by a third."}, "notes": ["BoltzTraP2 interpolated the bands from 437 k-points that symmetry leaves distinct, and misses further points near the edges by about 1 meV.", "Each mass is that of one parabolic band with as many electrons and the same conductivity or Seebeck coefficient.", "The values without an axis are for grains of all orientations side by side. In so low a symmetry the axes are the conductivity's principal ones, which are found anew at each doping and temperature.", "While one sign of carrier conducts, the coefficient depends on how the relaxation time changes with energy, and not on its length. The second set of values has scattering in proportion to the density of states, which in doped crystals missed measurements by more, nearly always falling short, and sometimes had the wrong sign.", "Doping only moves the Fermi level in the static crystal's bands, which is crude at 10²¹ per cm³. Phonon drag and polarons are left out, and whether the crystal can be so doped or so heated isn't calculated.", "The remaining notes are on the crystal's structure and ground state.", "In a wide-gap oxide of Ti, V, Nb, Ta, Mo or W, the gap in r²SCAN is typically 0 to 15% below the measured edge of absorption, by our tests."], "caution": "Some of these results are doubtful; see the notes after them.", "structure": {"cell": {"a": 5.082, "b": 5.159, "c": 5.316, "alpha": 77.25, "beta": 64.97, "gamma": 79.41}, "sites": [["Li", "2i", 0.2043, 0.4563, 0.1637], ["Ta", "2i", 0.3287, 0.0209, 0.8138], ["O", "2i", 0.0268, 0.7714, 0.9433], ["O", "2i", 0.3308, 0.1974, 0.4553], ["O", "2i", 0.4552, 0.7588, 0.1064]], "relaxed_in": "r²SCAN", "starting_structure": "a calculated one from the Alexandria database"}, "values": {"net_doping_per_cm3": [1e+18, 1e+19, 1e+20, 1e+21], "seebeck_coefficient_microvolt_per_K": {"300 K": [-788, -590, -392, -196], "600 K": [-832, -634, -436, -235], "900 K": [-847, -648, -450, -248]}, "seebeck_coefficient_with_scattering_by_density_of_states_microvolt_per_K": {"300 K": [-750, -552, -356, -177], "600 K": [-844, -645, -447, -253], "900 K": [-870, -672, -473, -275]}, "seebeck_coefficient_by_axis_microvolt_per_K": {"best conducting": {"300 K": [-796, -597, -399, -204], "600 K": [-840, -642, -444, -243], "900 K": [-853, -654, -456, -254]}, "second": {"300 K": [-775, -576, -378, -184], "600 K": [-822, -624, -426, -226], "900 K": [-840, -641, -443, -242]}, "third": {"300 K": [-784, -586, -387, -187], "600 K": [-810, -612, -413, -210], "900 K": [-824, -625, -427, -224]}}, "conductivity_over_relaxation_time_1e18_per_ohm_m_s": {"300 K": [0.0054, 0.054, 0.54, 5.1], "600 K": [0.0042, 0.042, 0.42, 4.0], "900 K": [0.0035, 0.035, 0.35, 3.3]}, "conductivity_over_relaxation_time_by_axis_1e18_per_ohm_m_s": {"best conducting": {"300 K": [0.0094, 0.094, 0.94, 9.1], "600 K": [0.0078, 0.078, 0.78, 7.6], "900 K": [0.0067, 0.067, 0.66, 6.5]}, "second": {"300 K": [0.0052, 0.052, 0.51, 4.7], "600 K": [0.0037, 0.036, 0.36, 3.4], "900 K": [0.0029, 0.029, 0.29, 2.8]}, "third": {"300 K": [0.0017, 0.017, 0.17, 1.6], "600 K": [0.0012, 0.012, 0.12, 1.1], "900 K": [0.00087, 0.0087, 0.086, 0.8]}}, "fermi_level_above_the_conduction_band_bottom_eV": {"300 K": [-0.18, -0.12, -0.06, 0.01], "600 K": [-0.4, -0.29, -0.17, -0.04], "900 K": [-0.64, -0.46, -0.29, -0.1]}, "conductivity_mass_in_electron_masses": {"300 K": [5.2, 5.2, 5.2, 5.5], "600 K": [6.7, 6.7, 6.7, 7.0], "900 K": [8.1, 8.1, 8.2, 8.4]}, "seebeck_mass_in_electron_masses": {"300 K": [9.8, 9.8, 9.7, 9.3], "600 K": [6.9, 6.9, 6.9, 6.5], "900 K": [5.1, 5.1, 5.1, 4.8]}, "highest_power_factor_over_relaxation_time_1e10_W_per_m_K2_s": {"300 K": 20, "600 K": 22, "900 K": 21}, "doping_at_that_power_factor_per_cm3": {"300 K": 1e+21, "600 K": 1e+21, "900 K": 1e+21}, "seebeck_coefficient_at_that_power_factor_microvolt_per_K": {"300 K": -196, "600 K": -235, "900 K": -248}, "gap_of_these_bands_eV": 4.77}, "ground_state": {"method": "r²SCAN", "program": "dft", "energy_above_hull_meV_per_atom": 63, "magnetic_order": "none"}, "notes_on_the_results": {"notes": ["The electrons are so heavy that they may hop rather than move in bands, which the calculation assumes.", "The bands have a gap of 4.77 eV, against a gap of 4.79 eV without spin–orbit coupling.", "Within 0.3 eV of their bottom, the conduction bands have minima at a point near k = (−0.21, 0.11, 0.32) (2 valleys) and at the zone-boundary point k = (0.5, 0, 0.5) (one valley, 0.01 eV higher). Here k is in the reciprocal axes of the conventional cell. Valleys with a barrier of under 15 meV between them count as one.", "The highest power factor is sought among the dopings of 10¹⁷ to 10²¹ per cm³ that give the coefficient the carriers' own sign, and leave the Fermi level within 0.5 eV of the gap. At 300, 600 and 900 K it is still rising at one of those limits.", "The remaining notes are on the crystal's structure and ground state.", "The crystal lies 63 meV per atom above another structure of this formula, a measured one (COD 2101846) in space group R3c."]}, "run_times": {"this_property": ["r²SCAN+SOC single point with band energies, 2 runs (10 atoms, 80 k-points): 11 s (bands at 170 k-points) and 28 s (bands at 307 k-points) on 16 vCPUs.", "BoltzTraP2, band interpolation and Boltzmann transport (10 atoms, 11 bands, 437 irreducible k-points): 6 s on 4 vCPUs (AMD EPYC).", "BoltzTraP2, band interpolation and search for valleys (10 atoms, 11 bands, 437 irreducible k-points): 3 s on 4 vCPUs (AMD EPYC).", "Together these used 11 vCPU-minutes."]}}